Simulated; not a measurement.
{"formula": "Ta2NiRh5", "space_group": "Pbam", "property": "magnetic ground state among collinear orders", "method": {"name": "r²SCAN", "program": "dft", "known_error": "On metals of V to Ni other than oxides and halides in our tests, it told rightly whether a magnet has a net moment or is an antiferromagnet in 82 of 96, made strong magnets' net moments 14% too large on average, and gave moments to 13 of 22 that have no magnetic order. Its competing phases and elements may have used any of our builds. Put on one zero, their energies agreed within 0.13 meV per atom in nine of ten, but about one magnetic run in fifty ended in another state."}, "notes": ["The moments are spins alone, and a site's is that within a sphere whose radius is about 0.4 of its atom's shortest bond.", "A label such as Rh1 counts that element's sites, in the structure's order.", "The values with spin–orbit coupling rest on a further run, with no atom moved and the spins started along c. All the others leave it out.", "The polarisation is averaged over about 0.1 eV.", "Moments that are too large can reverse the polarisation's sign, as they do in iron.", "In our tests r²SCAN made most magnetic metals' net moments too large, a few by over half. A weak moment can be several times too large, and even a large one may not be real."], "caution": "Some of these results are doubtful; see the notes after them.", "values": {"magnetic_order": "ferromagnetic", "kind_of_order_is_decided_in_this_method": false, "net_moment_μB_per_formula_unit": 0.31, "magnetisation_T": 0.032, "site_moments_μB": {"Ni": 0.17, "Rh1": 0.05, "Rh2": 0.05, "Rh3": 0.03}, "spin_polarisation_at_fermi_level_percent": 11, "with_spin_orbit": {"sizes_of_spin_moments_μB": {"Ni": 0.14}, "net_spin_moment_μB_per_formula_unit": 0.25}, "without_it_on_the_same_k_points": {"sizes_of_spin_moments_μB": {"Ni": 0.19}, "net_spin_moment_μB_per_formula_unit": 0.34}, "list_of_orders": [{"order": "parallel spins (0.3 μB on Ni)", "energy_meV_per_magnetic_atom": -4.0}, {"order": "parallel spins", "energy_meV_per_magnetic_atom": -3.2}, {"order": "no moments", "energy_meV_per_magnetic_atom": 0}]}, "structure": {"cell": {"a": 5.411, "b": 10.797, "c": 3.853}, "sites": [["Ta", "4g", 0.2454, 0.3758, 0], ["Ni", "2b", 0, 0, 0.5], ["Rh", "2d", 0, 0.5, 0.5], ["Rh", "4g", 0.2371, 0.1214, 0], ["Rh", "4h", 0.0127, 0.7515, 0.5]], "relaxed_in": "r²SCAN", "starting_structure": "a calculated one from the Alexandria database"}, "ground_state": {"method": "r²SCAN", "program": "dft", "energy_above_hull_meV_per_atom": 6}, "notes_on_the_results": {"notes": ["By their coarse meshes of k-points, the list's energies can be several meV off.", "The magnetic order is undecided, since the lowest states are too close to rank with confidence. One of them has opposed spins and no net moment, and the values are for another. DFT often gives a metal weak moments that the real one lacks, so this one's may not be real.", "This is the lowest state found from ten collinear starts. The list's distances and energies, per Ni, are from rougher runs with fewer k-points, on the structure relaxed from parallel spins. With the full k-points, and relaxed only where that promised a gain, the best other state lies 0.3 meV per Ni higher."]}}